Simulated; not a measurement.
{"formula": "Zr4ZnGa", "space_group": "P4/mcc", "property": "electric field gradients and quadrupole couplings", "method": {"name": "r²SCAN", "program": "dft", "known_error": "In our tests on 74 crystals, 83 quadrupole couplings of various elements lay typically 10% from the measured ones, and within 25% four times in five, though small ones can be far off."}, "notes": ["The gradients are for atoms at rest. Vzz is the tensor's principal value of largest size. A coupling is the size of eQVzz/h, for the isotope's tabulated quadrupole moment Q (Stone, IAEA, INDC(NDS)-0833, 2021)."], "caution": "Some of these results are doubtful; see the notes after them.", "values": {"sites": {"Zr": {"Vzz_1e21_V_per_m2": 4.87, "asymmetry": 0.95, "isotope": "91Zr", "quadrupole_coupling_size_MHz": 20.7, "highest_NQR_line_MHz": 5.53}, "Zn": {"Vzz_1e21_V_per_m2": 5.65, "asymmetry": 0.0, "isotope": "67Zn", "quadrupole_coupling_size_MHz": 16.7, "highest_NQR_line_MHz": 5.0}, "Ga": {"Vzz_1e21_V_per_m2": 6.95, "asymmetry": 0.0, "Vzz_axis": "along c (towards a neighbouring Ga)", "isotope": "69Ga", "quadrupole_coupling_size_MHz": 28.7, "highest_NQR_line_MHz": 14.4}}}, "structure": {"cell": {"a": 6.829, "c": 5.204}, "sites": [["Zr", "8m", 0.1532, 0.3485, 0], ["Zn", "2a", 0, 0, 0.25], ["Ga", "2c", 0.5, 0.5, 0.25]], "relaxed_in": "r²SCAN", "starting_structure": "a calculated one from the Alexandria database"}, "ground_state": {"method": "r²SCAN", "program": "dft", "energy_above_hull_meV_per_atom": 20, "magnetic_order": "none"}, "notes_on_the_results": {"notes": ["By Löwdin's projections, Ga's p orbital along the axis of Vzz holds 0.74 electrons, and the two across it 0.96 each on average. These counts move charge from anions to cations, so they compare only between sites with like neighbours, and to about 0.03 electron. In our tests such counts followed large changes of a gradient, but not always those of about 10%.", "At Zr and Zn, a coarser mesh of k-points may change the gradient by up to a quarter, or by 0.04 × 10²¹ V/m² where it is small.", "Where the asymmetry is near 1, Vzz's sign and axis say little."]}, "run_times": {"this_property": ["r²SCAN single point with electric field gradients (12 atoms, 768 k-points): 14 s on 16 vCPUs (AMD EPYC).", "r²SCAN single point with electric field gradients (12 atoms, 350 k-points): 24 s on 4 vCPUs (AMD EPYC).", "r²SCAN single point (12 atoms, 350 k-points): 31 s on 4 vCPUs (AMD EPYC).", "Together these used 7.4 vCPU-minutes."]}}